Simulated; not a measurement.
{"formula": "SrCaCu2H6", "space_group": "C2/c", "property": "spin–orbit splittings at the band edges", "method": {"name": "r²SCAN with spin–orbit coupling", "program": "dft", "known_error": "In our tests on 11 semiconductors with no atom heavier than tellurium, r²SCAN's split-off energies were typically 5% under the measured ones (in Carrier and Wei, arXiv:cond-mat/0403409), while its gaps are usually too narrow, and its spin splittings have had only one test against measurement (Sakano et al., arXiv:1205.3005)."}, "notes": ["The bands, and so the gap, were made self-consistent with spin–orbit coupling, with no atom moved.", "The crystal has an inversion, which with time reversal keeps every level twofold, so no band's spins are split.", "Coordinates of k are in the reciprocal axes of the conventional cell.", "The remaining notes are on the crystal's structure and ground state.", "The gap in r²SCAN is typically 20 to 30% too narrow, by our tests."], "structure": {"cell": {"a": 8.829, "b": 9.783, "c": 5.801, "beta": 105.58}, "sites": [["Sr", "4e", 0, 0.1645, 0.25], ["Ca", "4e", 0, 0.5993, 0.25], ["Cu", "8f", 0.2255, 0.0926, 0.7867], ["H", "8f", 0.0868, 0.3934, 0.139], ["H", "8f", 0.1465, 0.2302, 0.6654], ["H", "8f", 0.1851, 0.0183, 0.0323]], "relaxed_in": "r²SCAN", "starting_structure": "a calculated one from the Alexandria database"}, "values": {"r²SCAN_gap_without_the_coupling_eV": 1.13, "r²SCAN_gap_with_the_coupling_eV": 1.13, "valence_top_at": "Γ", "conduction_bottom_at": "zone-boundary point k = (0, 1, 0)", "valence_spin_splitting_meV": 0, "valence_spin_splitting_coefficient_α_eV_Å": 0, "conduction_spin_splitting_meV": 0, "conduction_spin_splitting_coefficient_α_eV_Å": 0}, "ground_state": {"method": "r²SCAN", "program": "dft", "energy_above_hull_meV_per_atom": 62, "magnetic_order": "none"}, "notes_on_the_results": {"notes": ["Without the coupling, neither edge is a threefold level that lies clear of the other bands, so no split-off energy is given."]}, "run_times": {"this_property": ["r²SCAN+SOC single point with band energies (20 atoms, 40 k-points, with a search for the band edges over many further k-points): 18 s on 16 vCPUs (Intel Xeon)."]}}